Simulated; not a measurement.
{"series": "A molecule breaks one of a surface atom's bonds (the etchant: H₂O; the proton's relay: H₂O; the atom's end groups: (OH); the atom's bonds to the solid: 3; the kind of bond: one to the solid)", "what_changes": "the surface and its site, and where an atom has unlike bonds the one that breaks", "about": "These values are gathered from the members' own records, and the series may have further members that aren't given here. A pair of members is compared in the methods that have both. The methods disagree on it if two put it in opposite orders, each by more than any stated margin, and it's otherwise too close to tell if one is within that margin. Signs are counted likewise. A percentage is null where the mean size is within the margin. Agreement between methods doesn't show that they're right.", "quantities": [{"quantity": "the barrier from the lowest earlier minimum on the surface to the saddle, in eV", "methods_and_checks": [{"for": ["Si(100)-(2×1), with one H on each dimer atom; site 1; (*Si)₂(*SiH)Si(OH); bond to *Si (a back bond)", "Si(100)-(2×1), with one H on each dimer atom; site 1; (*Si)₂(*SiH)Si(OH); bond to *SiH (a dimer bond)", "Si(100)-(2×1), with one OH and one H on each dimer, and every OH on the same side of the row; site 1; (*Si)₂(*SiH)Si(OH); bond to *Si (a back bond)", "Si(100)-(2×1), with one OH and one H on each dimer, and every OH on the same side of the row; site 1; (*Si)₂(*SiH)Si(OH); bond to *SiH (a dimer bond)", "amorphous SiO₂ with 4.1 OH per nm²; site 1; (*O)₃Si(OH); bond to *O (a back bond)", "α-cristobalite SiO₂(101) with 4.9 single silanols per nm²; site 1; (*O)₃Si(OH); bond to *O (a back bond)"], "about": "Plane-wave PAW DFT on slabs in the DFT code, with no zero-point terms. A learned potential proposed the structures, r²SCAN+rVV10 converged them, and any other method is a single point on those. Where 17 saddles from the same search were set against experiments, mostly for small molecules on silicon and metals, r²SCAN+rVV10's energy from the gas was off by 0.38 eV on average (70% of their mean size), and too low in 16. Against seven measured activation energies of eliminations from silanes, halodisilanes and germanes in the gas, r²SCAN+rVV10 with zero-point terms was off by 0.18 eV on average (8%), and missed our mark on the changes between like reactions (0.28 eV off, or about 100% of their mean size). On those molecules ωB97M-V (7%) and CCSD(T) (5%) met our marks. The highest step of one atom's removal didn't predict the measured activation energies of eight whole etches of Si and SiO₂, and missed our mark. Three of those, all by halogens or their atoms, had a stage for which no path to a stable product was found, and the other five were off by 0.8 eV on average (about 80%). RPBE has no dispersion term, so can put a state that dispersion binds, as it does a large adsorbed molecule, far too high. The methods' agreement is therefore also counted without it. A value “on a cluster” is a hybrid's on the slab, corrected to the named method on a cluster that is cut from it, and so isn't independent of that hybrid's."}, {"for": ["Si₀.₅Ge₀.₅(100)-(2×1), with one H on each dimer atom; site 1; (*Ge)₂(*SiH)Ge(OH); bond to *SiH (a dimer bond)"], "about": "Plane-wave PAW DFT on slabs in the DFT code, with no zero-point terms. A learned potential proposed the structures, r²SCAN+rVV10 converged them, and any other method is a single point on those. Where 17 saddles from the same search were set against experiments, mostly for small molecules on silicon and metals, r²SCAN+rVV10's energy from the gas was off by 0.38 eV on average (70% of their mean size), and too low in 16. Against seven measured activation energies of eliminations from silanes, halodisilanes and germanes in the gas, r²SCAN+rVV10 with zero-point terms was off by 0.18 eV on average (8%), and missed our mark on the changes between like reactions (0.28 eV off, or about 100% of their mean size). On those molecules ωB97M-V (7%) and CCSD(T) (5%) met our marks. The highest step of one atom's removal didn't predict the measured activation energies of eight whole etches of Si and SiO₂, and missed our mark. Three of those, all by halogens or their atoms, had a stage for which no path to a stable product was found, and the other five were off by 0.8 eV on average (about 80%). RPBE has no dispersion term, so can put a state that dispersion binds, as it does a large adsorbed molecule, far too high. The methods' agreement is therefore also counted without it."}], "members": [{"member": "Si(100)-(2×1), with one H on each dimer atom; site 1; (*Si)₂(*SiH)Si(OH); bond to *Si (a back bond)", "note": "Its own record lists a doubt.", "r²SCAN+rVV10": 1.66, "CCSD(T) on a cluster": 2.0, "HSE06-D3(BJ)": 1.76, "rev-vdW-DF2": 1.63, "RPBE": 1.87, "ωB97M-V": 1.89}, {"member": "Si(100)-(2×1), with one H on each dimer atom; site 1; (*Si)₂(*SiH)Si(OH); bond to *SiH (a dimer bond)", "note": "Its own record lists a doubt.", "r²SCAN+rVV10": 1.27, "CCSD(T) on a cluster": 1.46, "HSE06-D3(BJ)": 1.29, "rev-vdW-DF2": 1.26, "RPBE": 1.72, "ωB97M-V": 1.35}, {"member": "Si(100)-(2×1), with one OH and one H on each dimer, and every OH on the same side of the row; site 1; (*Si)₂(*SiH)Si(OH); bond to *Si (a back bond)", "note": "Its own record lists a doubt.", "r²SCAN+rVV10": 1.71, "CCSD(T) on a cluster": 1.93, "HSE06-D3(BJ)": 1.89, "rev-vdW-DF2": 1.7, "RPBE": 2.02, "ωB97M-V": 1.81}, {"member": "Si(100)-(2×1), with one OH and one H on each dimer, and every OH on the same side of the row; site 1; (*Si)₂(*SiH)Si(OH); bond to *SiH (a dimer bond)", "note": "Its own record lists a doubt.", "r²SCAN+rVV10": 1.67, "CCSD(T) on a cluster": 1.84, "HSE06-D3(BJ)": 1.72, "rev-vdW-DF2": 1.67, "RPBE": 2.04, "ωB97M-V": 1.71}, {"member": "Si₀.₅Ge₀.₅(100)-(2×1), with one H on each dimer atom; site 1; (*Ge)₂(*SiH)Ge(OH); bond to *SiH (a dimer bond)", "note": "Only a part of the step has a saddle."}, {"member": "amorphous SiO₂ with 4.1 OH per nm²; site 1; (*O)₃Si(OH); bond to *O (a back bond)", "note": "Its own record lists a doubt.", "r²SCAN+rVV10": 1.3, "CCSD(T) on a cluster": 1.47, "HSE06-D3(BJ)": 1.47, "rev-vdW-DF2": 1.34, "RPBE": 1.77, "ωB97M-V": 1.4}, {"member": "α-cristobalite SiO₂(101) with 4.9 single silanols per nm²; site 1; (*O)₃Si(OH); bond to *O (a back bond)", "note": "Its own record lists a doubt.", "r²SCAN+rVV10": 1.71, "CCSD(T) on a cluster": 1.88, "HSE06-D3(BJ)": 1.82, "rev-vdW-DF2": 1.68, "RPBE": 1.89, "ωB97M-V": 1.79}], "agreement": {"margin": 0.03, "all methods but CCSD(T) on a cluster and RPBE": {"on_each_member's_sign": {"agree": 6, "disagree": 0}, "on_each_pair's_order": {"agree": 8, "disagree": 3, "too_close_to_tell": 4}}, "all methods": {"on_each_member's_sign": {"agree": 6, "disagree": 0}, "on_each_pair's_order": {"agree": 8, "disagree": 4, "too_close_to_tell": 3}}, "HSE06-D3(BJ) against r²SCAN+rVV10": {"on_each_member's_sign": {"agree": 6, "disagree": 0}, "on_each_pair's_order": {"agree": 12, "disagree": 0, "too_close_to_tell": 3}, "mean_difference": 0.105, "mean_absolute_difference_as_percent_of_the_mean_size": 6.8, "mean_absolute_difference_in_changes_between_members_as_percent_of_their_mean_size": 34.0}, "rev-vdW-DF2 against r²SCAN+rVV10": {"on_each_member's_sign": {"agree": 6, "disagree": 0}, "on_each_pair's_order": {"agree": 10, "disagree": 0, "too_close_to_tell": 5}, "mean_difference": -0.00667, "mean_absolute_difference_as_percent_of_the_mean_size": 1.3, "mean_absolute_difference_in_changes_between_members_as_percent_of_their_mean_size": 12.8}, "ωB97M-V against r²SCAN+rVV10": {"on_each_member's_sign": {"agree": 6, "disagree": 0}, "on_each_pair's_order": {"agree": 10, "disagree": 2, "too_close_to_tell": 3}, "mean_difference": 0.105, "mean_absolute_difference_as_percent_of_the_mean_size": 6.8, "mean_absolute_difference_in_changes_between_members_as_percent_of_their_mean_size": 29.9}, "CCSD(T) on a cluster against r²SCAN+rVV10": {"on_each_member's_sign": {"agree": 6, "disagree": 0}, "on_each_pair's_order": {"agree": 10, "disagree": 2, "too_close_to_tell": 3}, "mean_difference": 0.21, "mean_absolute_difference_as_percent_of_the_mean_size": 13.5, "mean_absolute_difference_in_changes_between_members_as_percent_of_their_mean_size": 29.7}, "RPBE against r²SCAN+rVV10": {"on_each_member's_sign": {"agree": 6, "disagree": 0}, "on_each_pair's_order": {"agree": 9, "disagree": 1, "too_close_to_tell": 5}, "mean_difference": 0.332, "mean_absolute_difference_as_percent_of_the_mean_size": 21.4, "mean_absolute_difference_in_changes_between_members_as_percent_of_their_mean_size": 64.8}}}, {"quantity": "the largest rise on the whole way from the reactants to the products, any desorption included, in eV", "methods_and_checks": [{"for": ["Si(100)-(2×1), with one H on each dimer atom; site 1; (*Si)₂(*SiH)Si(OH); bond to *Si (a back bond)", "Si(100)-(2×1), with one H on each dimer atom; site 1; (*Si)₂(*SiH)Si(OH); bond to *SiH (a dimer bond)", "Si(100)-(2×1), with one OH and one H on each dimer, and every OH on the same side of the row; site 1; (*Si)₂(*SiH)Si(OH); bond to *Si (a back bond)", "Si(100)-(2×1), with one OH and one H on each dimer, and every OH on the same side of the row; site 1; (*Si)₂(*SiH)Si(OH); bond to *SiH (a dimer bond)", "amorphous SiO₂ with 4.1 OH per nm²; site 1; (*O)₃Si(OH); bond to *O (a back bond)", "α-cristobalite SiO₂(101) with 4.9 single silanols per nm²; site 1; (*O)₃Si(OH); bond to *O (a back bond)"], "about": "Plane-wave PAW DFT on slabs in the DFT code, with no zero-point terms. A learned potential proposed the structures, r²SCAN+rVV10 converged them, and any other method is a single point on those. Where 17 saddles from the same search were set against experiments, mostly for small molecules on silicon and metals, r²SCAN+rVV10's energy from the gas was off by 0.38 eV on average (70% of their mean size), and too low in 16. Against seven measured activation energies of eliminations from silanes, halodisilanes and germanes in the gas, r²SCAN+rVV10 with zero-point terms was off by 0.18 eV on average (8%), and missed our mark on the changes between like reactions (0.28 eV off, or about 100% of their mean size). On those molecules ωB97M-V (7%) and CCSD(T) (5%) met our marks. The highest step of one atom's removal didn't predict the measured activation energies of eight whole etches of Si and SiO₂, and missed our mark. Three of those, all by halogens or their atoms, had a stage for which no path to a stable product was found, and the other five were off by 0.8 eV on average (about 80%). RPBE has no dispersion term, so can put a state that dispersion binds, as it does a large adsorbed molecule, far too high. The methods' agreement is therefore also counted without it. A value “on a cluster” is a hybrid's on the slab, corrected to the named method on a cluster that is cut from it, and so isn't independent of that hybrid's."}, {"for": ["Si₀.₅Ge₀.₅(100)-(2×1), with one H on each dimer atom; site 1; (*Ge)₂(*SiH)Ge(OH); bond to *SiH (a dimer bond)"], "about": "Plane-wave PAW DFT on slabs in the DFT code, with no zero-point terms. A learned potential proposed the structures, r²SCAN+rVV10 converged them, and any other method is a single point on those. Where 17 saddles from the same search were set against experiments, mostly for small molecules on silicon and metals, r²SCAN+rVV10's energy from the gas was off by 0.38 eV on average (70% of their mean size), and too low in 16. Against seven measured activation energies of eliminations from silanes, halodisilanes and germanes in the gas, r²SCAN+rVV10 with zero-point terms was off by 0.18 eV on average (8%), and missed our mark on the changes between like reactions (0.28 eV off, or about 100% of their mean size). On those molecules ωB97M-V (7%) and CCSD(T) (5%) met our marks. The highest step of one atom's removal didn't predict the measured activation energies of eight whole etches of Si and SiO₂, and missed our mark. Three of those, all by halogens or their atoms, had a stage for which no path to a stable product was found, and the other five were off by 0.8 eV on average (about 80%). RPBE has no dispersion term, so can put a state that dispersion binds, as it does a large adsorbed molecule, far too high. The methods' agreement is therefore also counted without it."}], "members": [{"member": "Si(100)-(2×1), with one H on each dimer atom; site 1; (*Si)₂(*SiH)Si(OH); bond to *Si (a back bond)", "note": "Its own record lists a doubt.", "r²SCAN+rVV10": 1.66, "CCSD(T) on a cluster": 2.0, "HSE06-D3(BJ)": 1.76, "rev-vdW-DF2": 1.63, "RPBE": 1.87, "ωB97M-V": 1.89}, {"member": "Si(100)-(2×1), with one H on each dimer atom; site 1; (*Si)₂(*SiH)Si(OH); bond to *SiH (a dimer bond)", "note": "Its own record lists a doubt.", "r²SCAN+rVV10": 1.27, "CCSD(T) on a cluster": 1.46, "HSE06-D3(BJ)": 1.29, "rev-vdW-DF2": 1.26, "RPBE": 1.72, "ωB97M-V": 1.35}, {"member": "Si(100)-(2×1), with one OH and one H on each dimer, and every OH on the same side of the row; site 1; (*Si)₂(*SiH)Si(OH); bond to *Si (a back bond)", "note": "Its own record lists a doubt.", "r²SCAN+rVV10": 1.71, "CCSD(T) on a cluster": 1.93, "HSE06-D3(BJ)": 1.89, "rev-vdW-DF2": 1.7, "RPBE": 2.02, "ωB97M-V": 1.81}, {"member": "Si(100)-(2×1), with one OH and one H on each dimer, and every OH on the same side of the row; site 1; (*Si)₂(*SiH)Si(OH); bond to *SiH (a dimer bond)", "note": "Its own record lists a doubt.", "r²SCAN+rVV10": 1.67, "CCSD(T) on a cluster": 1.84, "HSE06-D3(BJ)": 1.72, "rev-vdW-DF2": 1.67, "RPBE": 2.04, "ωB97M-V": 1.71}, {"member": "Si₀.₅Ge₀.₅(100)-(2×1), with one H on each dimer atom; site 1; (*Ge)₂(*SiH)Ge(OH); bond to *SiH (a dimer bond)", "note": "Only a part of the step has a saddle."}, {"member": "amorphous SiO₂ with 4.1 OH per nm²; site 1; (*O)₃Si(OH); bond to *O (a back bond)", "note": "Its own record lists a doubt.", "r²SCAN+rVV10": 1.3, "CCSD(T) on a cluster": 1.47, "HSE06-D3(BJ)": 1.47, "rev-vdW-DF2": 1.34, "RPBE": 1.77, "ωB97M-V": 1.4}, {"member": "α-cristobalite SiO₂(101) with 4.9 single silanols per nm²; site 1; (*O)₃Si(OH); bond to *O (a back bond)", "note": "Its own record lists a doubt. It includes the relay's own desorption. In r²SCAN+rVV10 its surface after the step lies 0.45 eV above the lowest product found, so a better way to the gas may need up to that much less.", "r²SCAN+rVV10": 1.85, "CCSD(T) on a cluster": 1.88, "HSE06-D3(BJ)": 1.84, "rev-vdW-DF2": 1.85, "RPBE": 1.89, "ωB97M-V": 1.79}], "agreement": {"margin": 0.03, "all methods but CCSD(T) on a cluster and RPBE": {"on_each_member's_sign": {"agree": 6, "disagree": 0}, "on_each_pair's_order": {"agree": 9, "disagree": 4, "too_close_to_tell": 2}}, "all methods": {"on_each_member's_sign": {"agree": 6, "disagree": 0}, "on_each_pair's_order": {"agree": 8, "disagree": 5, "too_close_to_tell": 2}}, "HSE06-D3(BJ) against r²SCAN+rVV10": {"on_each_member's_sign": {"agree": 6, "disagree": 0}, "on_each_pair's_order": {"agree": 12, "disagree": 1, "too_close_to_tell": 2}, "mean_difference": 0.085, "mean_absolute_difference_as_percent_of_the_mean_size": 5.6, "mean_absolute_difference_in_changes_between_members_as_percent_of_their_mean_size": 35.0}, "rev-vdW-DF2 against r²SCAN+rVV10": {"on_each_member's_sign": {"agree": 6, "disagree": 0}, "on_each_pair's_order": {"agree": 12, "disagree": 0, "too_close_to_tell": 3}, "mean_difference": -0.00167, "mean_absolute_difference_as_percent_of_the_mean_size": 1.0, "mean_absolute_difference_in_changes_between_members_as_percent_of_their_mean_size": 9.4}, "ωB97M-V against r²SCAN+rVV10": {"on_each_member's_sign": {"agree": 6, "disagree": 0}, "on_each_pair's_order": {"agree": 10, "disagree": 2, "too_close_to_tell": 3}, "mean_difference": 0.0817, "mean_absolute_difference_as_percent_of_the_mean_size": 6.4, "mean_absolute_difference_in_changes_between_members_as_percent_of_their_mean_size": 39.9}, "CCSD(T) on a cluster against r²SCAN+rVV10": {"on_each_member's_sign": {"agree": 6, "disagree": 0}, "on_each_pair's_order": {"agree": 10, "disagree": 3, "too_close_to_tell": 2}, "mean_difference": 0.187, "mean_absolute_difference_as_percent_of_the_mean_size": 11.8, "mean_absolute_difference_in_changes_between_members_as_percent_of_their_mean_size": 41.5}, "RPBE against r²SCAN+rVV10": {"on_each_member's_sign": {"agree": 6, "disagree": 0}, "on_each_pair's_order": {"agree": 9, "disagree": 2, "too_close_to_tell": 4}, "mean_difference": 0.308, "mean_absolute_difference_as_percent_of_the_mean_size": 19.6, "mean_absolute_difference_in_changes_between_members_as_percent_of_their_mean_size": 70.8}}}, {"quantity": "the saddle's energy from the gas, in eV", "methods_and_checks": [{"for": ["Si(100)-(2×1), with one H on each dimer atom; site 1; (*Si)₂(*SiH)Si(OH); bond to *Si (a back bond)", "Si(100)-(2×1), with one H on each dimer atom; site 1; (*Si)₂(*SiH)Si(OH); bond to *SiH (a dimer bond)", "Si(100)-(2×1), with one OH and one H on each dimer, and every OH on the same side of the row; site 1; (*Si)₂(*SiH)Si(OH); bond to *Si (a back bond)", "Si(100)-(2×1), with one OH and one H on each dimer, and every OH on the same side of the row; site 1; (*Si)₂(*SiH)Si(OH); bond to *SiH (a dimer bond)", "amorphous SiO₂ with 4.1 OH per nm²; site 1; (*O)₃Si(OH); bond to *O (a back bond)", "α-cristobalite SiO₂(101) with 4.9 single silanols per nm²; site 1; (*O)₃Si(OH); bond to *O (a back bond)"], "about": "Plane-wave PAW DFT on slabs in the DFT code, with no zero-point terms. A learned potential proposed the structures, r²SCAN+rVV10 converged them, and any other method is a single point on those. Where 17 saddles from the same search were set against experiments, mostly for small molecules on silicon and metals, r²SCAN+rVV10's energy from the gas was off by 0.38 eV on average (70% of their mean size), and too low in 16. Against seven measured activation energies of eliminations from silanes, halodisilanes and germanes in the gas, r²SCAN+rVV10 with zero-point terms was off by 0.18 eV on average (8%), and missed our mark on the changes between like reactions (0.28 eV off, or about 100% of their mean size). On those molecules ωB97M-V (7%) and CCSD(T) (5%) met our marks. The highest step of one atom's removal didn't predict the measured activation energies of eight whole etches of Si and SiO₂, and missed our mark. Three of those, all by halogens or their atoms, had a stage for which no path to a stable product was found, and the other five were off by 0.8 eV on average (about 80%). RPBE has no dispersion term, so can put a state that dispersion binds, as it does a large adsorbed molecule, far too high. The methods' agreement is therefore also counted without it. A value “on a cluster” is a hybrid's on the slab, corrected to the named method on a cluster that is cut from it, and so isn't independent of that hybrid's."}, {"for": ["Si₀.₅Ge₀.₅(100)-(2×1), with one H on each dimer atom; site 1; (*Ge)₂(*SiH)Ge(OH); bond to *SiH (a dimer bond)"], "about": "Plane-wave PAW DFT on slabs in the DFT code, with no zero-point terms. A learned potential proposed the structures, r²SCAN+rVV10 converged them, and any other method is a single point on those. Where 17 saddles from the same search were set against experiments, mostly for small molecules on silicon and metals, r²SCAN+rVV10's energy from the gas was off by 0.38 eV on average (70% of their mean size), and too low in 16. Against seven measured activation energies of eliminations from silanes, halodisilanes and germanes in the gas, r²SCAN+rVV10 with zero-point terms was off by 0.18 eV on average (8%), and missed our mark on the changes between like reactions (0.28 eV off, or about 100% of their mean size). On those molecules ωB97M-V (7%) and CCSD(T) (5%) met our marks. The highest step of one atom's removal didn't predict the measured activation energies of eight whole etches of Si and SiO₂, and missed our mark. Three of those, all by halogens or their atoms, had a stage for which no path to a stable product was found, and the other five were off by 0.8 eV on average (about 80%). RPBE has no dispersion term, so can put a state that dispersion binds, as it does a large adsorbed molecule, far too high. The methods' agreement is therefore also counted without it."}], "members": [{"member": "Si(100)-(2×1), with one H on each dimer atom; site 1; (*Si)₂(*SiH)Si(OH); bond to *Si (a back bond)", "note": "Its own record lists a doubt.", "r²SCAN+rVV10": 0.69, "CCSD(T) on a cluster": 1.1, "HSE06-D3(BJ)": 0.87, "rev-vdW-DF2": 0.76, "RPBE": 1.72, "ωB97M-V": 0.96}, {"member": "Si(100)-(2×1), with one H on each dimer atom; site 1; (*Si)₂(*SiH)Si(OH); bond to *SiH (a dimer bond)", "note": "Its own record lists a doubt.", "r²SCAN+rVV10": 0.36, "CCSD(T) on a cluster": 0.66, "HSE06-D3(BJ)": 0.45, "rev-vdW-DF2": 0.43, "RPBE": 1.37, "ωB97M-V": 0.52}, {"member": "Si(100)-(2×1), with one OH and one H on each dimer, and every OH on the same side of the row; site 1; (*Si)₂(*SiH)Si(OH); bond to *Si (a back bond)", "note": "Its own record lists a doubt.", "r²SCAN+rVV10": 0.35, "CCSD(T) on a cluster": 0.73, "HSE06-D3(BJ)": 0.59, "rev-vdW-DF2": 0.43, "RPBE": 1.48, "ωB97M-V": 0.6}, {"member": "Si(100)-(2×1), with one OH and one H on each dimer, and every OH on the same side of the row; site 1; (*Si)₂(*SiH)Si(OH); bond to *SiH (a dimer bond)", "note": "Its own record lists a doubt.", "r²SCAN+rVV10": 0.28, "CCSD(T) on a cluster": 0.59, "HSE06-D3(BJ)": 0.38, "rev-vdW-DF2": 0.35, "RPBE": 1.4, "ωB97M-V": 0.46}, {"member": "Si₀.₅Ge₀.₅(100)-(2×1), with one H on each dimer atom; site 1; (*Ge)₂(*SiH)Ge(OH); bond to *SiH (a dimer bond)", "note": "Only a part of the step has a saddle."}, {"member": "amorphous SiO₂ with 4.1 OH per nm²; site 1; (*O)₃Si(OH); bond to *O (a back bond)", "note": "Its own record lists a doubt.", "r²SCAN+rVV10": -0.07, "CCSD(T) on a cluster": 0.22, "HSE06-D3(BJ)": 0.13, "rev-vdW-DF2": 0.01, "RPBE": 0.98, "ωB97M-V": 0.13}, {"member": "α-cristobalite SiO₂(101) with 4.9 single silanols per nm²; site 1; (*O)₃Si(OH); bond to *O (a back bond)", "note": "Its own record lists a doubt.", "r²SCAN+rVV10": 0.17, "CCSD(T) on a cluster": 0.53, "HSE06-D3(BJ)": 0.35, "rev-vdW-DF2": 0.26, "RPBE": 1.16, "ωB97M-V": 0.42}], "agreement": {"margin": 0.03, "all methods but CCSD(T) on a cluster and RPBE": {"on_each_member's_sign": {"agree": 5, "disagree": 1}, "on_each_pair's_order": {"agree": 13, "disagree": 0, "too_close_to_tell": 2}}, "all methods": {"on_each_member's_sign": {"agree": 5, "disagree": 1}, "on_each_pair's_order": {"agree": 12, "disagree": 0, "too_close_to_tell": 3}}, "HSE06-D3(BJ) against r²SCAN+rVV10": {"on_each_member's_sign": {"agree": 5, "disagree": 1}, "on_each_pair's_order": {"agree": 13, "disagree": 0, "too_close_to_tell": 2}, "mean_difference": 0.165, "mean_absolute_difference_as_percent_of_the_mean_size": 51.6, "mean_absolute_difference_in_changes_between_members_as_percent_of_their_mean_size": 23.6}, "rev-vdW-DF2 against r²SCAN+rVV10": {"on_each_member's_sign": {"agree": 5, "disagree": 0, "too_close_to_tell": 1}, "on_each_pair's_order": {"agree": 14, "disagree": 0, "too_close_to_tell": 1}, "mean_difference": 0.0767, "mean_absolute_difference_as_percent_of_the_mean_size": 24.0, "mean_absolute_difference_in_changes_between_members_as_percent_of_their_mean_size": 3.2}, "ωB97M-V against r²SCAN+rVV10": {"on_each_member's_sign": {"agree": 5, "disagree": 1}, "on_each_pair's_order": {"agree": 14, "disagree": 0, "too_close_to_tell": 1}, "mean_difference": 0.218, "mean_absolute_difference_as_percent_of_the_mean_size": 68.2, "mean_absolute_difference_in_changes_between_members_as_percent_of_their_mean_size": 18.2}, "CCSD(T) on a cluster against r²SCAN+rVV10": {"on_each_member's_sign": {"agree": 5, "disagree": 1}, "on_each_pair's_order": {"agree": 14, "disagree": 0, "too_close_to_tell": 1}, "mean_difference": 0.342, "mean_absolute_difference_as_percent_of_the_mean_size": 106.8, "mean_absolute_difference_in_changes_between_members_as_percent_of_their_mean_size": 20.0}, "RPBE against r²SCAN+rVV10": {"on_each_member's_sign": {"agree": 5, "disagree": 1}, "on_each_pair's_order": {"agree": 13, "disagree": 0, "too_close_to_tell": 2}, "mean_difference": 1.05, "mean_absolute_difference_as_percent_of_the_mean_size": 329.7, "mean_absolute_difference_in_changes_between_members_as_percent_of_their_mean_size": 23.6}}}, {"quantity": "the adsorption energy, in eV", "methods_and_checks": [{"for": ["Si(100)-(2×1), with one H on each dimer atom; site 1; (*Si)₂(*SiH)Si(OH); bond to *Si (a back bond)", "Si(100)-(2×1), with one H on each dimer atom; site 1; (*Si)₂(*SiH)Si(OH); bond to *SiH (a dimer bond)", "Si(100)-(2×1), with one OH and one H on each dimer, and every OH on the same side of the row; site 1; (*Si)₂(*SiH)Si(OH); bond to *Si (a back bond)", "Si(100)-(2×1), with one OH and one H on each dimer, and every OH on the same side of the row; site 1; (*Si)₂(*SiH)Si(OH); bond to *SiH (a dimer bond)", "amorphous SiO₂ with 4.1 OH per nm²; site 1; (*O)₃Si(OH); bond to *O (a back bond)", "α-cristobalite SiO₂(101) with 4.9 single silanols per nm²; site 1; (*O)₃Si(OH); bond to *O (a back bond)"], "about": "Plane-wave PAW DFT on slabs in the DFT code, with no zero-point terms. A learned potential proposed the structures, r²SCAN+rVV10 converged them, and any other method is a single point on those. Where 17 saddles from the same search were set against experiments, mostly for small molecules on silicon and metals, r²SCAN+rVV10's energy from the gas was off by 0.38 eV on average (70% of their mean size), and too low in 16. Against seven measured activation energies of eliminations from silanes, halodisilanes and germanes in the gas, r²SCAN+rVV10 with zero-point terms was off by 0.18 eV on average (8%), and missed our mark on the changes between like reactions (0.28 eV off, or about 100% of their mean size). On those molecules ωB97M-V (7%) and CCSD(T) (5%) met our marks. The highest step of one atom's removal didn't predict the measured activation energies of eight whole etches of Si and SiO₂, and missed our mark. Three of those, all by halogens or their atoms, had a stage for which no path to a stable product was found, and the other five were off by 0.8 eV on average (about 80%). RPBE has no dispersion term, so can put a state that dispersion binds, as it does a large adsorbed molecule, far too high. The methods' agreement is therefore also counted without it. A value “on a cluster” is a hybrid's on the slab, corrected to the named method on a cluster that is cut from it, and so isn't independent of that hybrid's."}, {"for": ["Si₀.₅Ge₀.₅(100)-(2×1), with one H on each dimer atom; site 1; (*Ge)₂(*SiH)Ge(OH); bond to *SiH (a dimer bond)"], "about": "Plane-wave PAW DFT on slabs in the DFT code, with no zero-point terms. A learned potential proposed the structures, r²SCAN+rVV10 converged them, and any other method is a single point on those. Where 17 saddles from the same search were set against experiments, mostly for small molecules on silicon and metals, r²SCAN+rVV10's energy from the gas was off by 0.38 eV on average (70% of their mean size), and too low in 16. Against seven measured activation energies of eliminations from silanes, halodisilanes and germanes in the gas, r²SCAN+rVV10 with zero-point terms was off by 0.18 eV on average (8%), and missed our mark on the changes between like reactions (0.28 eV off, or about 100% of their mean size). On those molecules ωB97M-V (7%) and CCSD(T) (5%) met our marks. The highest step of one atom's removal didn't predict the measured activation energies of eight whole etches of Si and SiO₂, and missed our mark. Three of those, all by halogens or their atoms, had a stage for which no path to a stable product was found, and the other five were off by 0.8 eV on average (about 80%). RPBE has no dispersion term, so can put a state that dispersion binds, as it does a large adsorbed molecule, far too high. The methods' agreement is therefore also counted without it."}], "members": [{"member": "Si(100)-(2×1), with one H on each dimer atom; site 1; (*Si)₂(*SiH)Si(OH); bond to *Si (a back bond)", "note": "Its own record lists a doubt.", "r²SCAN+rVV10": -0.97, "CCSD(T) on a cluster": -0.9, "HSE06-D3(BJ)": -0.89, "rev-vdW-DF2": -0.87, "RPBE": -0.15, "ωB97M-V": -0.93}, {"member": "Si(100)-(2×1), with one H on each dimer atom; site 1; (*Si)₂(*SiH)Si(OH); bond to *SiH (a dimer bond)", "note": "Its own record lists a doubt.", "r²SCAN+rVV10": -0.91, "CCSD(T) on a cluster": -0.8, "HSE06-D3(BJ)": -0.84, "RPBE": -0.36}, {"member": "Si(100)-(2×1), with one OH and one H on each dimer, and every OH on the same side of the row; site 1; (*Si)₂(*SiH)Si(OH); bond to *Si (a back bond)", "note": "Its own record lists a doubt.", "r²SCAN+rVV10": -1.36, "CCSD(T) on a cluster": -1.2, "HSE06-D3(BJ)": -1.29, "rev-vdW-DF2": -1.28, "ωB97M-V": -1.21}, {"member": "Si(100)-(2×1), with one OH and one H on each dimer, and every OH on the same side of the row; site 1; (*Si)₂(*SiH)Si(OH); bond to *SiH (a dimer bond)", "note": "Its own record lists a doubt.", "r²SCAN+rVV10": -1.39, "CCSD(T) on a cluster": -1.25, "HSE06-D3(BJ)": -1.33, "rev-vdW-DF2": -1.31, "RPBE": -0.65, "ωB97M-V": -1.25}, {"member": "Si₀.₅Ge₀.₅(100)-(2×1), with one H on each dimer atom; site 1; (*Ge)₂(*SiH)Ge(OH); bond to *SiH (a dimer bond)", "note": "Its own record lists a doubt.", "r²SCAN+rVV10": -1.01, "HSE06-D3(BJ)": -0.91, "rev-vdW-DF2": -0.88, "RPBE": -0.1, "ωB97M-V": -0.99}, {"member": "amorphous SiO₂ with 4.1 OH per nm²; site 1; (*O)₃Si(OH); bond to *O (a back bond)", "note": "Its own record lists a doubt.", "r²SCAN+rVV10": -1.36, "CCSD(T) on a cluster": -1.26, "HSE06-D3(BJ)": -1.34, "rev-vdW-DF2": -1.33, "RPBE": -0.79, "ωB97M-V": -1.27}, {"member": "α-cristobalite SiO₂(101) with 4.9 single silanols per nm²; site 1; (*O)₃Si(OH); bond to *O (a back bond)", "note": "Its own record lists a doubt.", "r²SCAN+rVV10": -1.55, "CCSD(T) on a cluster": -1.35, "HSE06-D3(BJ)": -1.46, "rev-vdW-DF2": -1.42, "RPBE": -0.73, "ωB97M-V": -1.38}]}, {"quantity": "the reaction energy, in eV", "methods_and_checks": [{"for": ["Si(100)-(2×1), with one H on each dimer atom; site 1; (*Si)₂(*SiH)Si(OH); bond to *Si (a back bond)", "Si(100)-(2×1), with one H on each dimer atom; site 1; (*Si)₂(*SiH)Si(OH); bond to *SiH (a dimer bond)", "Si(100)-(2×1), with one OH and one H on each dimer, and every OH on the same side of the row; site 1; (*Si)₂(*SiH)Si(OH); bond to *Si (a back bond)", "Si(100)-(2×1), with one OH and one H on each dimer, and every OH on the same side of the row; site 1; (*Si)₂(*SiH)Si(OH); bond to *SiH (a dimer bond)", "amorphous SiO₂ with 4.1 OH per nm²; site 1; (*O)₃Si(OH); bond to *O (a back bond)", "α-cristobalite SiO₂(101) with 4.9 single silanols per nm²; site 1; (*O)₃Si(OH); bond to *O (a back bond)"], "about": "Plane-wave PAW DFT on slabs in the DFT code, with no zero-point terms. A learned potential proposed the structures, r²SCAN+rVV10 converged them, and any other method is a single point on those. Where 17 saddles from the same search were set against experiments, mostly for small molecules on silicon and metals, r²SCAN+rVV10's energy from the gas was off by 0.38 eV on average (70% of their mean size), and too low in 16. Against seven measured activation energies of eliminations from silanes, halodisilanes and germanes in the gas, r²SCAN+rVV10 with zero-point terms was off by 0.18 eV on average (8%), and missed our mark on the changes between like reactions (0.28 eV off, or about 100% of their mean size). On those molecules ωB97M-V (7%) and CCSD(T) (5%) met our marks. The highest step of one atom's removal didn't predict the measured activation energies of eight whole etches of Si and SiO₂, and missed our mark. Three of those, all by halogens or their atoms, had a stage for which no path to a stable product was found, and the other five were off by 0.8 eV on average (about 80%). RPBE has no dispersion term, so can put a state that dispersion binds, as it does a large adsorbed molecule, far too high. The methods' agreement is therefore also counted without it. A value “on a cluster” is a hybrid's on the slab, corrected to the named method on a cluster that is cut from it, and so isn't independent of that hybrid's."}, {"for": ["Si₀.₅Ge₀.₅(100)-(2×1), with one H on each dimer atom; site 1; (*Ge)₂(*SiH)Ge(OH); bond to *SiH (a dimer bond)"], "about": "Plane-wave PAW DFT on slabs in the DFT code, with no zero-point terms. A learned potential proposed the structures, r²SCAN+rVV10 converged them, and any other method is a single point on those. Where 17 saddles from the same search were set against experiments, mostly for small molecules on silicon and metals, r²SCAN+rVV10's energy from the gas was off by 0.38 eV on average (70% of their mean size), and too low in 16. Against seven measured activation energies of eliminations from silanes, halodisilanes and germanes in the gas, r²SCAN+rVV10 with zero-point terms was off by 0.18 eV on average (8%), and missed our mark on the changes between like reactions (0.28 eV off, or about 100% of their mean size). On those molecules ωB97M-V (7%) and CCSD(T) (5%) met our marks. The highest step of one atom's removal didn't predict the measured activation energies of eight whole etches of Si and SiO₂, and missed our mark. Three of those, all by halogens or their atoms, had a stage for which no path to a stable product was found, and the other five were off by 0.8 eV on average (about 80%). RPBE has no dispersion term, so can put a state that dispersion binds, as it does a large adsorbed molecule, far too high. The methods' agreement is therefore also counted without it."}], "members": [{"member": "Si(100)-(2×1), with one H on each dimer atom; site 1; (*Si)₂(*SiH)Si(OH); bond to *Si (a back bond)", "note": "Its own record lists a doubt. It's to the lowest product found. The path's own is -0.38 eV in r²SCAN+rVV10.", "r²SCAN+rVV10": -0.43, "CCSD(T) on a cluster": -0.37, "HSE06-D3(BJ)": -0.25, "rev-vdW-DF2": -0.33, "RPBE": 0.17, "ωB97M-V": -0.46}, {"member": "Si(100)-(2×1), with one H on each dimer atom; site 1; (*Si)₂(*SiH)Si(OH); bond to *SiH (a dimer bond)", "note": "Its own record lists a doubt.", "r²SCAN+rVV10": -1.1, "CCSD(T) on a cluster": -1.09, "HSE06-D3(BJ)": -0.95, "rev-vdW-DF2": -0.97, "RPBE": -0.38, "ωB97M-V": -1.16}, {"member": "Si(100)-(2×1), with one OH and one H on each dimer, and every OH on the same side of the row; site 1; (*Si)₂(*SiH)Si(OH); bond to *Si (a back bond)", "note": "Its own record lists a doubt. It's to the lowest product found. The path's own is -0.45 eV in r²SCAN+rVV10.", "r²SCAN+rVV10": -0.61, "CCSD(T) on a cluster": -0.53, "HSE06-D3(BJ)": -0.4, "rev-vdW-DF2": -0.5, "RPBE": 0.08, "ωB97M-V": -0.63}, {"member": "Si(100)-(2×1), with one OH and one H on each dimer, and every OH on the same side of the row; site 1; (*Si)₂(*SiH)Si(OH); bond to *SiH (a dimer bond)", "note": "Its own record lists a doubt.", "r²SCAN+rVV10": -1.06, "CCSD(T) on a cluster": -1.08, "HSE06-D3(BJ)": -0.9, "rev-vdW-DF2": -0.91, "RPBE": -0.29, "ωB97M-V": -1.16}, {"member": "Si₀.₅Ge₀.₅(100)-(2×1), with one H on each dimer atom; site 1; (*Ge)₂(*SiH)Ge(OH); bond to *SiH (a dimer bond)", "note": "Its own record lists a doubt.", "r²SCAN+rVV10": -0.41, "HSE06-D3(BJ)": -0.27, "rev-vdW-DF2": -0.3, "RPBE": 0.22, "ωB97M-V": -0.5}, {"member": "amorphous SiO₂ with 4.1 OH per nm²; site 1; (*O)₃Si(OH); bond to *O (a back bond)", "note": "Its own record lists a doubt. It's to the lowest product found, which is at another bond or site than the path. The path's own is -0.98 eV in r²SCAN+rVV10.", "r²SCAN+rVV10": -1.27, "CCSD(T) on a cluster": -1.19, "HSE06-D3(BJ)": -1.26, "rev-vdW-DF2": -1.23, "RPBE": -1.05, "ωB97M-V": -1.23}, {"member": "α-cristobalite SiO₂(101) with 4.9 single silanols per nm²; site 1; (*O)₃Si(OH); bond to *O (a back bond)", "note": "Its own record lists a doubt. It's to the lowest product found, which is at another bond or site than the path. The path's own is +0.30 eV in r²SCAN+rVV10.", "r²SCAN+rVV10": -0.16, "CCSD(T) on a cluster": -0.05, "HSE06-D3(BJ)": -0.05, "rev-vdW-DF2": -0.06, "RPBE": 0.31, "ωB97M-V": -0.12}], "agreement": {"margin": 0.03, "all methods but CCSD(T) on a cluster and RPBE": {"on_each_member's_sign": {"agree": 7, "disagree": 0}, "on_each_pair's_order": {"agree": 19, "disagree": 0, "too_close_to_tell": 2}}, "all methods": {"on_each_member's_sign": {"agree": 3, "disagree": 4}, "on_each_pair's_order": {"agree": 19, "disagree": 1, "too_close_to_tell": 1}}, "HSE06-D3(BJ) against r²SCAN+rVV10": {"on_each_member's_sign": {"agree": 7, "disagree": 0}, "on_each_pair's_order": {"agree": 20, "disagree": 0, "too_close_to_tell": 1}, "mean_difference": 0.137, "mean_absolute_difference_as_percent_of_the_mean_size": 19.0, "mean_absolute_difference_in_changes_between_members_as_percent_of_their_mean_size": 14.2}, "rev-vdW-DF2 against r²SCAN+rVV10": {"on_each_member's_sign": {"agree": 7, "disagree": 0}, "on_each_pair's_order": {"agree": 20, "disagree": 0, "too_close_to_tell": 1}, "mean_difference": 0.106, "mean_absolute_difference_as_percent_of_the_mean_size": 14.7, "mean_absolute_difference_in_changes_between_members_as_percent_of_their_mean_size": 7.5}, "ωB97M-V against r²SCAN+rVV10": {"on_each_member's_sign": {"agree": 7, "disagree": 0}, "on_each_pair's_order": {"agree": 19, "disagree": 0, "too_close_to_tell": 2}, "mean_difference": -0.0314, "mean_absolute_difference_as_percent_of_the_mean_size": 7.5, "mean_absolute_difference_in_changes_between_members_as_percent_of_their_mean_size": 13.5}, "RPBE against r²SCAN+rVV10": {"on_each_member's_sign": {"agree": 3, "disagree": 4}, "on_each_pair's_order": {"agree": 20, "disagree": 0, "too_close_to_tell": 1}, "mean_difference": 0.586, "mean_absolute_difference_as_percent_of_the_mean_size": 81.3, "mean_absolute_difference_in_changes_between_members_as_percent_of_their_mean_size": 41.9}, "CCSD(T) on a cluster against r²SCAN+rVV10": {"on_each_member's_sign": {"agree": 6, "disagree": 0}, "on_each_pair's_order": {"agree": 14, "disagree": 0, "too_close_to_tell": 1}, "mean_difference": 0.0533, "mean_absolute_difference_as_percent_of_the_mean_size": 7.8, "mean_absolute_difference_in_changes_between_members_as_percent_of_their_mean_size": 11.0}}}]}